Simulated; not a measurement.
{"formula": "Gd2Zn17", "space_group": "R-3m", "property": "plasma frequency and Fermi velocity", "method": {"name": "r²SCAN", "program": "The DFT code and BoltzTraP2 26.3.1", "known_error": "In our tests on 28 metals, its plasma frequencies missed the measured ones by 13% in the median and were mostly too high, most of all in the magnets Fe and FeSn, at 1.7 and 2.6 times the measured."}, "notes": ["BoltzTraP2 interpolated the bands from 5773 irreducible k-points. The sums over the Fermi surface are at 300 K, without spin–orbit coupling. The plasma frequency is Drude's, unscreened. All electrons are taken to have one mean free path λ, which isn't calculated. Correlations that make electrons heavier are left out.", "These are the figures of the magnetic order that is given, and can change much with that order.", "The remaining notes are on the crystal's structure and ground state.", "r²SCAN can choose the wrong magnetic order in a metal."], "structure": {"cell": {"a": 8.877, "c": 12.995}, "sites": [["Gd", "6c", 0, 0, 0.3357], ["Zn", "6c", 0, 0, 0.099], ["Zn", "9d", 0.5, 0, 0.5], ["Zn", "18f", 0.2945, 0, 0], ["Zn", "18h", 0.1628, 0.8372, 0.4868]], "relaxed_in": "r²SCAN", "starting_structure": "a measured one from the Crystallography Open Database"}, "values": {"plasma_frequency_eV": 3.95, "rms_fermi_velocity_1e5_m_per_s": 6.69, "resistivity_times_mean_free_path_1e-16_ohm_m2": 22.0, "lowest_plasma_frequency_eV": 3.92, "highest_plasma_frequency_eV": 3.99, "resistivity_times_mean_free_path_along_best_axis_1e-16_ohm_m2": 21.9, "resistivity_times_mean_free_path_along_worst_axis_1e-16_ohm_m2": 22.1}, "ground_state": {"method": "r²SCAN", "program": "dft", "energy_above_hull_meV_per_atom": 0, "magnetic_order": "antiferromagnetic"}, "notes_on_the_results": {"notes": ["The plasma frequency is 3.92 eV in the ab plane and 3.99 along c, with a root mean square of 3.95. On their own k-mesh, these sums have 0.21 states per eV and atom at the Fermi level.", "The resistivity times λ is 22.1 × 10⁻¹⁶ Ω m² in the ab plane and 21.9 along c, with a harmonic mean of 22.0."]}, "run_times": {"this_property": ["r²SCAN single point with band energies, 24 runs (38 atoms, 200 k-points, spin-polarised): from 3.2 min (bands at 44 k-points) to 14 min (bands at 577 k-points) on 16 vCPUs (AMD EPYC), summing to 3.7 h.", "BoltzTraP2, band interpolation and Boltzmann transport, 5 runs (38 atoms, 18 bands): from 3 s (44 irreducible k-points) to 26 s (2,065 irreducible k-points) on 4 vCPUs, summing to 47 s.", "BoltzTraP2, band interpolation and Boltzmann transport (38 atoms, 18 bands, 5,773 irreducible k-points): 87 s on 32 vCPUs (Intel Xeon).", "Together these used 60 vCPU-hours."]}}